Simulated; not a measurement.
{"fragment": "Al(CH3)3", "formula": "AlC3H9", "covered_by": "F*, 12 in the cell, or 11.9 a nm²", "face": "RhAl(110)", "about": "Part of a network of reactions for the thermal atomic layer deposition of RhAl on itself. The slab was cut from the crystal at rev-vdW-DF2's lattice (a = 2.990 Å), and is 6.4 Å thick, with its lowest 50% of atoms held and Al and Rh outermost. In rev-vdW-DF2 it had the lowest surface energy of 8 endings of 5 low-index faces that aren't polar, each in its smallest cell, at chemical potentials midway between those of the film's equilibria with its two neighbouring solids. In rev-vdW-DF2's tests of this slab with Cl, CO and an adatom, a finer k-mesh than the energies' moved an energy of adsorption by up to 0.04 eV (2.3%), a wider cell (where the site was the same) by 0.009 eV (0.5%), and more held layers by 0.06 eV (3.7%), where the percentages are of those energies' mean size.", "method": "Plane-wave PAW DFT in our DFT code. rev-vdW-DF2 made the structures and vibrations, from starts that learned potentials proposed, and r²SCAN+rVV10, optB88-vdW and RPBE are single points on those structures. optB88-vdW is close kin to rev-vdW-DF2, so their agreement shows little. RPBE has no dispersion, so it binds large fragments too weakly, to the slab and to each other. A star marks what is adsorbed. Energies are electronic, with no zero-point energy unless they say so. PET-MAD ran with D3 dispersion. The slab is Al32Rh32, with its lowest 32 atoms held, in a cell of 1.01 nm² by 25 Å, with a dipole correction. Its k-mesh is 2×2 shifted for structures and 3×3 for energies, which are extrapolated from a Gaussian smearing of 0.2 eV. Each energy had a search for lower electronic states. rev-vdW-DF2's also tested for a magnet, and the other methods have spin only where it found one. In a bond or a structure the slab's atoms are marked (s) and the layer's (l), and z is from the slab's highest atom under the layer alone. Atoms count as bonded within 1.22 times the sum of their covalent radii plus 0.1 Å, and hollows of different stacking aren't told apart. Wavenumbers are with the slab held still, so by the reduced mass the stretch of a bond to one of its atoms is too low, by up to about half where that atom is much the lighter. The layer is held still too, so the stretch of a heavy atom's bond to one of its light atoms can be several times too low. The layer's copies are spectators, and whatever the equation names is added to them. Every structure has that same count, which stay whole on the slab but are arranged anew, and its energy is taken against the layer alone, as its own search arranged it, which needn't be the lowest way. What is added can squeeze the spectators into the rest of a small cell, which can cost more than on a wide face at this coverage. Only a metal atom that is added, bare or in a complex, may bond to spectators, and not if one of its ligands is their like. Any other bond to one counts as another species, and so as another step. Whether such a layer would form, or last at a process's temperature, isn't tested here.", "the_layer_alone_in_rev-vdW-DF2": {"copies_by_their_bonds": {"F to 2 Al": 6, "F to 1 Al and 1 Rh": 4, "F to 1 Al": 2}, "it_rebuilds_the_face": "It moves atoms of the slab by up to about 1.8 Å."}, "known_errors": ["Against 9 binding energies of H, O and small molecules on Ru, Rh and Ir, derived from measurements, the mean absolute error was 0.33 eV (29% of the mean size) in rev-vdW-DF2, 0.49 (43%) in r²SCAN+rVV10, 0.33 (29%) in optB88-vdW and 0.29 (25%) in RPBE. In rev-vdW-DF2, all of them were too strong. RPBE's error is mostly that of NH₃ and two alkanes, which it binds too weakly or not at all. In rev-vdW-DF2, 7 differences between them of over 0.2 eV (0.61 on average) were 25% off, and 100% had the right sign. So rev-vdW-DF2 missed our pass mark (0.2 eV and 25%, with differences under 50% off and 85% right in sign). Trends between faces are barely tested. No measured case had a halogen, a precursor or a large ligand, or was on Mo or a compound.", "In all 26 whole reactions that were checked against tabulated enthalpies (of metal halides, carbonyls and RuO₄), all four methods put the way from the gaseous precursor to the film too far uphill, by a mean 1.6 to 1.9 eV a molecule (47% to 57% of the mean size). Their spread doesn't show this error, and how it's shared among the steps is unknown.", "That check is of clean faces. Among spectators only two values were checked, water's binding among O on Ru and CO's barrier to burning among O on Rh (with 0.44 of a layer, against the measured 0.5), and the mean absolute error was 0.18 eV (20% of the mean size) in rev-vdW-DF2, 0.33 (37%) in r²SCAN+rVV10, 0.18 (21%) in optB88-vdW and 0.27 (30%) in RPBE. These are too few for a pass.", "A lower arrangement may exist. A fragment that is no step's reactant has seldom had such a start.", "Of 161 random states and tops on covered faces, a search twice as long from another seed found one lower by over 0.1 eV for 29 (18%), by 1.12 eV at most, and only a higher one for 25. It found one for 1 of the 2 that had none.", "In 14 random cases with no spin in the narrower cells, VASP's r²SCAN+rVV10 gave the saddles' heights over their two ends within 0.008 eV of this program's on average (1.0% of their mean size), and 0.04 eV at worst."], "search": "The learned potential PET-MAD relaxed 112 starts, and then 144 changes to the lowest. The starts brought the free molecule down onto the layer or into a hole in it, or took its poses from the clean face, so a lower form may lie behind a barrier. Some were set aside, as one of the slab's atoms left its site (22 starts); it broke up (18 starts); a spectator rose out of contact with the slab (1 start). Another learned potential relaxed the lowest again. DFT relaxed 5 of the proposed structures. The given state is from one that was taken from the path of a step.", "reaction": "Al(CH3)3(g) → Al(CH3)3*", "its_energy_eV": {"covered": {"r²SCAN+rVV10": -2.36, "optB88-vdW": -1.83, "RPBE": -0.25, "signs": "agree"}, "clean": {"rev-vdW-DF2": -1.47, "r²SCAN+rVV10": -1.67, "optB88-vdW": -1.43, "RPBE": -0.42}}, "rise_from_the_clean_face_eV": {"rev-vdW-DF2": -0.44, "r²SCAN+rVV10": -0.69, "optB88-vdW": -0.4, "RPBE": 0.17, "range": "0.86 eV, 202% of their mean size (0.29 eV without RPBE)", "signs": "differ, but only by RPBE's"}, "entrance": "PET-MAD pressed the molecule through the layer onto the slab and lifted it off in several ways, and DFT relaxed only the highest point of the lowest one or two, with the height of its centre held and springs that keep its bonds from stretching far, which can raise it. A point whose layer then moved by over 0.8 Å is passed over, so the easiest way in may be lower. It lay 4.0 Å from the slab, and at -0.28 eV against the free molecule in rev-vdW-DF2. So no clear barrier over the gas was seen, but the potential may hide one further in. The layer moved by up to 0.5 Å in that relaxation, so a point further in may lie higher.", "in_rev-vdW-DF2": {"bonded": "Al to 2 Al and 2 Rh; C to 1 Rh (×2); Al to a spectator's F (×2)", "bonded_on_the_clean_face": "Al to 2 Al and 2 Rh; C to 1 Rh", "bonds_to_the_slab_Å": {"Al1–Rh(s)": [2.92, 2.98], "Al1–Al(s)": [2.97, 3.02], "C6–Rh(s)": [2.23], "C10–Rh(s)": [2.25]}, "own_bonds_Å": {"Al1–C2": 1.95, "Al1–C6": 2.29, "Al1–C10": 2.3}, "bader_charge_e": 1.06, "bader_charges_e": {"Al1": 2.38, "C2": -0.7, "C6": -0.5, "C10": -0.47}, "work_function_eV": {"the_layer_alone": 6.96, "with_it": 6.44}, "wavenumbers_cm-1": "29 113 134 143 186 207 254 289 300 323 360 361 375 418 603 644 649 692 694 744 748 1209 1217 1229 1397 1405 1410 1414 1456 1461 2905 2913 2924 2938 2994 3010 3011 3013 3021", "to_the_nearest_spectators_Å": ["Al1–F(l) 1.87", "Al1–F(l) 1.89", "H7–F(l) 2.05"]}, "notes": ["Al(CH3)3* is bound differently on the clean face (Al to 2 Al and 2 Rh; C to 1 Rh), so the two faces' values are of unlike states."], "doubts": ["Some of these results are doubtful; see the notes after them."], "notes_on_the_results": {"doubts": ["Al(CH3)3*, with the layer, moves an atom of the slab by about 2.26 Å, so it doesn't simply lie on the face as that was cut.", "In rev-vdW-DF2 3 of 5 starts of Al(CH3)3* didn't stay as they were. The lowest of those became Al(CH3)2* + CH3*, 0.81 eV below the given state, which may be short-lived.", "On PET-MAD 25 of 112 starts of Al(CH3)3* broke up, so it may split where it reaches the slab, as most of those starts put it in a ready hole in the layer. Its state is only the lowest that stayed whole."]}, "run_times": ["a search for a fragment's layers with the learned potential PET-MAD (84 atoms): 1,673 s on 16 vCPUs (AMD EPYC).", "anneals by molecular dynamics, and relaxations with a learned potential, and not DFT (76 atoms): 103 s on one shared H100.", "relaxations with a learned potential, and not DFT, 2 runs (76 to 89 atoms): 1 to 2 s each on one shared H100.", "rev-vdW-DF2 relaxation of a slab in our DFT code, 10 runs (76 to 89 atoms): 71 to 484 s each on 16 vCPUs (AMD EPYC, Intel Xeon).", "rev-vdW-DF2 single point on a slab in our DFT code, with a search for lower electronic states, 9 runs (76 to 89 atoms): 20 to 624 s each on 16 vCPUs (AMD EPYC, Intel Xeon).", "a search for a fragment's poses with the learned potential PET-MAD (77 atoms): 638 s on 16 vCPUs (Intel Xeon).", "a search for a fragment's poses among spectators with the learned potential PET-MAD (89 atoms): 1,725 s on 16 vCPUs (AMD EPYC).", "r²SCAN+rVV10 single point on a slab in our DFT code, with a search for lower electronic states, 5 runs (76 to 89 atoms): 99 to 382 s each on 16 vCPUs (AMD EPYC, Intel Xeon).", "optB88-vdW single point on a slab in our DFT code, with a search for lower electronic states, 5 runs (76 to 89 atoms): 38 to 136 s each on 16 vCPUs (AMD EPYC, Intel Xeon).", "RPBE single point on a slab in our DFT code, with a search for lower electronic states, 5 runs (76 to 89 atoms): 31 to 88 s each on 16 vCPUs (AMD EPYC, Intel Xeon).", "rev-vdW-DF2 force constants of an adsorbate by finite differences in our DFT code, 3 runs (89 atoms): 420 to 644 s each on 16 vCPUs (Intel Xeon).", "rev-vdW-DF2 relaxation with a molecule's height held in our DFT code, with the learned potential PET-MAD choosing the steps, 2 runs (89 atoms): 146 to 182 s each on 16 vCPUs (AMD EPYC)."]}